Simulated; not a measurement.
{"formula": "YCrF7", "space_group": "P2_1/c", "property": "electric field gradients and quadrupole couplings", "method": {"name": "r²SCAN+U (U = 1 eV on Cr)", "program": "dft", "known_error": "In our tests on 74 crystals, none a known magnet or with a U, 83 quadrupole couplings lay typically 10% from the measured ones, but small ones can be far off, and in four salts with nearly degenerate d orbitals Fe's Mössbauer splittings were mostly 1.6 to 3 times too large."}, "notes": ["The gradients are for atoms at rest. Vzz is the tensor's principal value of largest size. A coupling is the size of eQVzz/h, for the isotope's tabulated quadrupole moment Q (Stone, IAEA, INDC(NDS)-0833, 2021). A site's number counts its element's sites in the structure's order.", "The gradients are those of the magnetic state, whose order, uneven filling of the orbitals or slight distortion can give a site a gradient or an asymmetry that the structure's symmetry forbids. Where it makes a site's atoms differ, the largest is given. An NQR line leaves out the hyperfine field of that order, which would split it.", "The remaining notes are on the crystal's structure and ground state.", "In our tests on five chlorides and bromides, the gap in r²SCAN with a U was up to 1.5 eV too narrow. We have tested no fluoride, whose gap may be several eV too narrow.", "r²SCAN+U can choose the wrong magnetic order, or give one to a crystal that really has none."], "caution": "The crystal's structure or ground state is in some doubt; see the notes after the results.", "values": {"sites": {"Y": {"Vzz_1e21_V_per_m2": -4.82, "asymmetry": 0.56}, "Cr": {"Vzz_1e21_V_per_m2": -10.9, "asymmetry": 0.12, "Vzz_axis": "towards a neighbouring F", "isotope": "53Cr", "quadrupole_coupling_size_MHz": 39.4, "highest_NQR_line_MHz": 19.7}, "F1": {"Vzz_1e21_V_per_m2": 5.07, "asymmetry": 0.48}, "F2": {"Vzz_1e21_V_per_m2": 10.9, "asymmetry": 0.64}, "F3": {"Vzz_1e21_V_per_m2": 11.4, "asymmetry": 0.38}, "F4": {"Vzz_1e21_V_per_m2": 12.3, "asymmetry": 0.09}, "F5": {"Vzz_1e21_V_per_m2": 11.8, "asymmetry": 0.08}, "F6": {"Vzz_1e21_V_per_m2": 11.2, "asymmetry": 0.57}, "F7": {"Vzz_1e21_V_per_m2": 11.4, "asymmetry": 0.52}}}, "structure": {"cell": {"a": 8.657, "b": 5.402, "c": 11.533, "beta": 117.31}, "sites": [["Y", "4e", 0.1904, 0.2336, 0.2652], ["Cr", "4e", 0.2744, 0.7431, 0.0435], ["F", "4e", 0.0293, 0.597, 0.7255], ["F", "4e", 0.0414, 0.7405, 0.9534], ["F", "4e", 0.2569, 0.5538, 0.168], ["F", "4e", 0.2704, 0.0248, 0.1347], ["F", "4e", 0.2843, 0.0448, 0.4573], ["F", "4e", 0.2918, 0.5673, 0.4218], ["F", "4e", 0.4916, 0.2364, 0.3617]], "relaxed_in": "r²SCAN+U (U = 1 eV on Cr)", "starting_structure": "a guess, made by putting other elements into another crystal's structure, and relaxing or resizing it with learned potentials"}, "ground_state": {"method": "r²SCAN+U", "program": "dft", "energy_above_hull_meV_per_atom": 0, "magnetic_order": "ferromagnetic", "kind_of_order_is_decided_in_this_method": false}, "notes_on_the_results": {"notes": ["Among the atoms of Cr, Vzz lies along 2 different directions.", "By Löwdin's projections, Cr's d orbitals hold 3.90 electrons, and dxy + dx²−y² − (dxz + dyz)/2 − dz² is −0.55, with z along the axis of Vzz. These counts move charge from anions to cations, so they compare only between sites with like neighbours, and to about 0.03 electron. A positive imbalance makes Vzz more positive, but uneven p orbitals, which aren't counted, often outweigh it.", "The remaining notes are on the crystal's structure and ground state.", "The magnetic order is undecided, since the lowest states are too close to rank with confidence.", "The gap depends on the order: in r²SCAN+U and on the same k-points, another state, with opposed spins and no net moment, has a gap that is 0.17 eV wider.", "The electrons with a U may settle in several states, and this is the lowest that a search found in this cell."]}, "run_times": {"this_property": ["r²SCAN+U single point with electric field gradients (36 atoms, 96 k-points, spin-polarised): 83 s on 16 vCPUs (AMD EPYC).", "r²SCAN+U single point (36 atoms, 96 k-points, spin-polarised): 94 s on 16 vCPUs (AMD EPYC).", "Together these used 47 vCPU-minutes."]}}